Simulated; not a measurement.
{"formula": "YMg2Au", "space_group": "Cmcm", "property": "electric field gradients and quadrupole couplings", "method": {"name": "r²SCAN", "program": "dft", "known_error": "These runs use's own PAW data, which differ from the ground state's."}, "notes": ["The gradients are for atoms at rest. Vzz is the tensor's principal value of largest size. A coupling is the size of eQVzz/h, for the isotope's tabulated quadrupole moment Q (Stone, IAEA, INDC(NDS)-0833, 2021).", "Spin–orbit coupling is left out, which can move the gradients at and beside Au. In our tests it moved some heavy elements' by next to nothing, and Bi's in Bi₂Se₃ by over half."], "caution": "Some of these results are doubtful; see the notes after them.", "values": {"sites": {"Y": {"Vzz_1e21_V_per_m2": 6.24, "asymmetry": 0.24}, "Mg": {"Vzz_1e21_V_per_m2": -0.82, "asymmetry": 0.76, "isotope": "25Mg", "quadrupole_coupling_size_MHz": 3.93, "highest_NQR_line_MHz": 1.08}, "Au": {"Vzz_1e21_V_per_m2": 6.83, "asymmetry": 0.33, "Vzz_axis": "along b (towards a neighbouring Y)", "isotope": "197Au", "quadrupole_coupling_size_MHz": 90.3, "highest_NQR_line_MHz": 45.9}}}, "structure": {"cell": {"a": 4.348, "b": 10.352, "c": 8.09}, "sites": [["Y", "4c", 0, 0.058, 0.25], ["Mg", "8f", 0, 0.3523, 0.0549], ["Au", "4c", 0, 0.7671, 0.25]], "relaxed_in": "r²SCAN", "starting_structure": "a calculated one from the Alexandria database"}, "ground_state": {"method": "r²SCAN", "program": "dft", "energy_above_hull_meV_per_atom": 13, "magnetic_order": "none"}, "notes_on_the_results": {"notes": ["By Löwdin's projections in the DFT code, Au's d orbitals hold 9.72 electrons, and dxy + dx²−y² − (dxz + dyz)/2 − dz² is +0.04, with z along the axis of Vzz. These counts move charge from anions to cations, so they compare only between sites with like neighbours, and to about 0.03 electron. A positive imbalance makes Vzz more positive, but uneven p orbitals, which aren't counted, often outweigh it.", "The gradient at Au is less sure than the known error says. Those of linear gold(I) were 11 to 38% too small, and those of square-planar gold(III) up to 1.9 mm/s off, most of all where the measured one is near zero.", "At Y and Mg, a coarser mesh of k-points may change the gradient by up to a quarter, or by 0.04 × 10²¹ V/m² where it is small."]}, "run_times": {"this_property": ["r²SCAN single point with electric field gradients (8 atoms, 2,240 k-points): 64 s on 4 vCPUs (Intel Xeon).", "r²SCAN single point with electric field gradients on a coarser k-mesh as a check (8 atoms, 1,024 k-points): 38 s on 4 vCPUs (Intel Xeon).", "r²SCAN single point (8 atoms, 480 k-points): 21 s on 4 vCPUs (AMD EPYC).", "Together these used 8.2 vCPU-minutes."]}}